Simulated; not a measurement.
{"material": "amorphous SiO₂/largely crystalline HfO₂ with an oxide layer of 50% Nb and 50% Tm", "family": "dipole layers between amorphous silica and largely crystalline hafnia", "design": {"dopant": "Tm", "codopant": "Nb", "share": 50}, "added_cations_1e14_per_cm2": {"Nb": 3.63, "Tm": 3.63}, "method": "Learned potentials made this structure. NEP89 quenched the two films, and PET-MAD relaxed them, and then, with every mass set to 25 u, melted the middle of the stack at 5000 K, held it at 3200 K for 4.5 ps, cooled it to 1400 K in 9 ps and then to 100 K, and relaxed it. r²SCAN in our DFT code at 500 eV (PAW, Γ point, dipole correction) then relaxed it for up to 12 steps, towards 0.12 eV/Å. Atoms tagged 0 stayed where the potentials put them, and those tagged 2 moved as one body. The undoped stacks' and crystalline oxides' values were calculated beforehand in our DFT code, with the same PAW files. A threshold shift is the vacuum step of a blank, which is the same stack with a layer of HfO₂, less this stack's. The learned potential is poor for open 4f shells, so it melted Lu in place of Tm, and only the DFT relaxation tells the two apart. There Tm is trivalent, with its 4f electrons held in the core, so their levels are left out of the gap.", "check_against_measurements": "This method missed its check: for six elements, differences between mean shifts were 0.32 V off, where 0.25 was allowed and predicting no change gives 0.44. That supports a large change's direction, and not its size. The other quantities are unchecked. No measured shift was compared for Nb. No measured shift was compared for Tm.", "limits": "There is no silicon channel, gate metal or fixed charge, and the layer was put at the interface by hand. The potentials have no explicit long-range electrostatics. PET-MAD's energies favour large dipoles more than r²SCAN's do, so it probably exaggerates differences between layers. The slab's free faces can set its gap. The melt's height is fixed by an assumed volume for each oxide, which the added thickness mostly repeats.", "note": "This is one small glass. Its step scatters from glass to glass by 0.6 to 1.2 V, depending on the layer, so only the mean of many is a prediction. A state's shares are as our DFT code divides it among the atoms, and another division would give other shares.", "caution": "Some of these results are doubtful; see the notes after them.", "zero_of_the_shifts": "The blank only adds HfO₂ to HfO₂, which should shift nothing, yet its vacuum step lies 0.26 ± 0.05 V from that of the stack with no layer, for an unknown cause. So the zero of these shifts is unsure by about that much, and those from the blank were mostly more negative than the measured ones. This layer's mean shift is negative from the blank and positive from the stack with no layer, so the calculation doesn't show which way it moves a threshold.", "threshold_shift_of_all_cells_V": {"mean": -0.153, "standard_error": 0.073, "cells": 128, "mean_from_the_stack_with_no_layer": 0.112}, "r2SCAN": {"vacuum_step_hafnia_less_silica_eV": -1.726, "slab_gap_eV": 3.816, "highest_filled_state_shares": {"O": 0.95, "Si": 0.02, "Hf": 0.01, "Nb": 0.01, "Tm": 0.01}, "lowest_empty_state_shares": {"O": 0.33, "Si": 0.0, "Hf": 0.06, "Nb": 0.59, "Tm": 0.02}, "threshold_shift_V": 0.226, "largest_force_left_eV_per_angstrom": 0.108, "dopants": {"Nb": {"effective_coordination_number": 5.01, "oxygen_bond_angstrom": 1.939, "share_of_its_oxygens_on_Si": 0.05, "share_of_its_oxygens_on_Hf": 0.73}, "Tm": {"effective_coordination_number": 4.98, "oxygen_bond_angstrom": 2.2, "share_of_its_oxygens_on_Si": 0.29, "share_of_its_oxygens_on_Hf": 0.47}}, "Si_O_Si_bridges": 43, "oxygens_on_one_Si": 9, "O_O_bonds": 0}, "structure_from_the_learned_potentials": {"cell_angstrom": [10.5, 10.5, 30.0], "elements": "O Si O O O O Si O O O Si O O O Si O O Si O Si O Si O O O Si O Si Si O Si Si O O O O Si O O O O O Si O O O O O Si Si Si Si O O O O O O O O Si O O Si Si Si O O Si O Si O O Hf O Hf Hf Hf Hf O Hf O Hf Hf O O Hf O Hf O Hf O Hf O O Hf O O O Hf O Hf O O O O O O O O O O Hf O O O O O O O O O O O Hf Hf Hf O Hf O O Hf O O O O Hf O Hf O Hf O O O O O Nb Tm O O O O O O Nb O O Tm O O Tm Nb Nb O O O O Tm", "tags": "010100001001101001000101011101000010001111011110110101011011111010010011112211221221121212112222111112212221122121222111122212211112121112222121111111111111111111111111", "positions_angstrom": [[2.121, 7.28, 5.468], [6.423, 8.534, 10.207], [10.264, 1.556, 8.203], [5.223, 5.565, 15.403], [2.691, 8.242, 7.958], [8.355, 8.876, 7.023], [4.831, 10.38, 6.352], [0.05, 10.174, 6.242], [7.21, 0.862, 12.991], [6.27, 8.581, 8.591], [0.687, 0.964, 6.979], [1.255, 2.191, 14.538], [1.482, 2.48, 10.086], [10.127, 7.461, 5.839], [1.264, 7.723, 11.606], [0.096, 8.623, 8.255], [5.405, 4.219, 6.618], [5.041, 5.932, 10.375], [1.073, 3.748, 7.808], [0.381, 2.865, 8.962], [3.674, 9.359, 5.773], [8.916, 2.987, 11.047], [3.021, 3.514, 5.945], [5.195, 7.542, 10.653], [0.8, 4.905, 5.484], [6.984, 4.805, 12.572], [2.17, 10.232, 14.688], [4.857, 4.302, 14.456], [0.868, 6.426, 6.052], [6.073, 5.126, 11.276], [1.425, 3.586, 6.233], [3.498, 0.993, 8.574], [4.831, 1.484, 5.878], [4.603, 10.494, 7.944], [6.359, 10.076, 10.741], [6.742, 6.724, 6.861], [9.913, 8.779, 6.793], [4.023, 2.496, 8.177], [3.293, 0.563, 10.137], [1.95, 3.808, 12.242], [8.894, 10.11, 11.411], [8.289, 4.095, 11.974], [6.857, 8.356, 7.105], [3.548, 5.429, 10.788], [1.826, 6.47, 12.478], [9.641, 3.592, 9.717], [1.741, 1.027, 12.311], [1.055, 6.288, 7.671], [2.793, 5.196, 12.192], [1.085, 0.67, 14.059], [1.317, 7.613, 8.56], [8.765, 8.593, 12.012], [0.813, 2.128, 5.83], [10.238, 7.931, 12.058], [2.126, 0.716, 7.722], [4.186, 0.05, 12.614], [3.824, 5.162, 13.429], [6.137, 9.443, 6.109], [7.837, 1.858, 10.625], [1.347, 7.208, 10.087], [2.98, 10.475, 11.62], [10.144, 2.404, 11.96], [0.171, 6.594, 17.594], [5.452, 5.758, 7.231], [7.517, 0.493, 11.449], [3.242, 7.932, 6.44], [4.287, 6.706, 6.625], [2.162, 9.072, 11.653], [4.372, 2.923, 6.633], [5.309, 5.519, 8.838], [1.216, 2.499, 11.682], [7.772, 7.882, 10.891], [7.724, 2.682, 17.939], [8.149, 0.187, 14.581], [2.589, 3.496, 22.511], [4.339, 4.91, 22.997], [4.279, 6.294, 19.033], [9.34, 3.441, 20.469], [4.339, 10.157, 23.01], [6.094, 6.022, 22.716], [6.147, 8.793, 20.296], [9.588, 3.492, 22.515], [0.839, 4.908, 22.997], [2.69, 8.723, 20.447], [2.296, 4.979, 15.625], [2.589, 0.77, 22.714], [9.481, 8.656, 20.411], [4.338, 8.784, 24.482], [0.864, 0.651, 18.774], [7.835, 3.535, 24.469], [2.236, 2.981, 16.042], [8.631, 4.964, 16.297], [9.59, 2.242, 24.099], [2.588, 8.744, 22.527], [4.336, 3.538, 24.467], [0.84, 10.156, 23.01], [9.566, 4.658, 18.887], [7.868, 10.476, 16.918], [10.469, 6.909, 20.332], [2.763, 3.416, 20.341], [4.624, 2.458, 19.532], [7.841, 4.908, 23.0], [0.839, 6.342, 24.528], [7.89, 9.951, 20.881], [4.34, 1.099, 24.527], [6.086, 3.498, 22.513], [6.087, 8.745, 22.527], [2.522, 4.644, 18.751], [7.794, 4.748, 20.918], [0.84, 1.098, 24.528], [0.842, 3.536, 24.467], [8.428, 2.147, 15.172], [2.59, 7.489, 24.106], [2.238, 1.568, 19.989], [7.845, 6.342, 24.53], [9.589, 0.765, 22.719], [6.091, 0.77, 22.716], [0.859, 4.324, 20.776], [10.093, 0.131, 14.072], [7.575, 2.231, 20.38], [6.278, 10.443, 18.905], [9.59, 6.02, 22.712], [9.587, 8.742, 22.525], [4.339, 6.343, 24.526], [6.136, 3.666, 20.278], [7.838, 10.156, 23.012], [6.09, 2.246, 24.097], [7.817, 7.629, 19.726], [4.004, 0.674, 18.729], [9.995, 1.64, 19.953], [7.249, 7.641, 16.613], [2.59, 2.246, 24.096], [4.317, 10.063, 20.675], [2.588, 6.022, 22.711], [0.875, 9.68, 20.855], [2.346, 6.964, 19.599], [8.266, 0.893, 18.873], [7.84, 1.097, 24.532], [9.591, 7.488, 24.106], [0.84, 8.783, 24.482], [6.091, 7.491, 24.108], [5.533, 8.053, 18.461], [7.835, 8.782, 24.483], [2.481, 9.765, 18.732], [3.566, 6.924, 17.241], [6.356, 9.642, 15.129], [0.78, 5.769, 19.128], [4.226, 10.098, 14.648], [4.393, 7.982, 14.562], [2.492, 1.598, 17.488], [7.472, 6.08, 13.361], [1.568, 7.363, 15.19], [6.008, 5.138, 18.806], [8.122, 8.728, 13.505], [6.348, 9.356, 17.108], [4.537, 7.498, 20.638], [4.341, 4.706, 20.848], [7.831, 6.09, 18.096], [9.729, 9.799, 18.808], [0.386, 3.762, 16.523], [6.534, 7.386, 14.604], [3.236, 6.698, 15.47], [9.026, 3.075, 16.631], [4.103, 3.056, 15.164], [4.655, 10.364, 16.909], [10.011, 1.512, 17.477], [6.1, 3.816, 13.537], [0.209, 5.751, 15.717]]}, "structure_after_r2SCAN": {"cell_angstrom": [10.5, 10.5, 30.0], "elements": "O Si O O O O Si O O O Si O O O Si O O Si O Si O Si O O O Si O Si Si O Si Si O O O O Si O O O O O Si O O O O O Si Si Si Si O O O O O O O O Si O O Si Si Si O O Si O Si O O Hf O Hf Hf Hf Hf O Hf O Hf Hf O O Hf O Hf O Hf O Hf O O Hf O O O Hf O Hf O O O O O O O O O O Hf O O O O O O O O O O O Hf Hf Hf O Hf O O Hf O O O O Hf O Hf O Hf O O O O O Nb Tm O O O O O O Nb O O Tm O O Tm Nb Nb O O O O Tm", "tags": "010100001001101001000101011101000010001111011110110101011011111010010011112211221221121212112222111112212221122121222111122212211112121112222121111111111111111111111111", "positions_angstrom": [[2.121, 7.28, 5.468], [6.454, 8.618, 10.209], [10.264, 1.556, 8.203], [5.32, 5.818, 15.301], [2.691, 8.242, 7.958], [8.355, 8.876, 7.023], [4.831, 10.38, 6.352], [0.05, 10.174, 6.242], [7.223, 0.951, 13.026], [6.27, 8.581, 8.591], [0.687, 0.964, 6.979], [1.334, 2.42, 14.48], [1.479, 2.491, 10.09], [10.127, 7.461, 5.839], [1.287, 7.8, 11.62], [0.096, 8.623, 8.255], [5.405, 4.219, 6.618], [5.068, 6.016, 10.355], [1.073, 3.748, 7.808], [0.381, 2.865, 8.962], [3.674, 9.359, 5.773], [8.954, 3.111, 11.071], [3.021, 3.514, 5.945], [5.223, 7.624, 10.646], [0.8, 4.905, 5.484], [7.067, 5.003, 12.533], [2.395, 10.551, 14.79], [4.962, 4.523, 14.384], [0.868, 6.426, 6.052], [6.125, 5.222, 11.237], [1.425, 3.586, 6.233], [3.498, 0.993, 8.574], [4.831, 1.484, 5.878], [4.603, 10.494, 7.944], [6.409, 10.175, 10.717], [6.742, 6.724, 6.861], [9.913, 8.779, 6.793], [4.023, 2.496, 8.177], [3.266, 0.578, 10.122], [2.01, 3.901, 12.189], [8.926, 10.233, 11.456], [8.387, 4.288, 11.956], [6.857, 8.356, 7.105], [3.557, 5.551, 10.742], [1.833, 6.538, 12.499], [9.666, 3.639, 9.705], [1.788, 1.124, 12.338], [1.055, 6.288, 7.671], [2.835, 5.297, 12.156], [1.241, 0.861, 14.106], [1.317, 7.613, 8.56], [8.801, 8.711, 12.052], [0.813, 2.128, 5.83], [10.263, 8.018, 12.068], [2.126, 0.716, 7.722], [4.245, 0.205, 12.545], [3.931, 5.283, 13.32], [6.137, 9.443, 6.109], [7.85, 1.989, 10.695], [1.367, 7.279, 10.104], [2.993, 10.548, 11.624], [10.177, 2.519, 11.99], [0.4, 7.048, 17.508], [5.452, 5.758, 7.231], [7.536, 0.601, 11.477], [3.242, 7.932, 6.44], [4.287, 6.706, 6.625], [2.19, 9.142, 11.716], [4.372, 2.923, 6.633], [5.309, 5.519, 8.838], [1.246, 2.585, 11.685], [7.802, 8.006, 10.93], [7.848, 3.135, 17.749], [8.325, 0.457, 14.605], [2.793, 4.161, 22.514], [4.543, 5.575, 23.0], [4.489, 6.903, 19.087], [9.555, 4.043, 20.475], [4.543, 10.822, 23.013], [6.297, 6.687, 22.72], [6.333, 9.422, 20.323], [9.792, 4.158, 22.518], [1.043, 5.573, 23.0], [2.901, 9.347, 20.453], [2.482, 5.334, 15.578], [2.793, 1.435, 22.717], [9.661, 9.282, 20.416], [4.542, 9.449, 24.485], [1.055, 1.239, 18.781], [8.039, 4.2, 24.473], [2.337, 3.325, 15.908], [8.785, 5.426, 16.245], [9.794, 2.907, 24.102], [2.792, 9.409, 22.53], [4.539, 4.203, 24.471], [1.044, 10.821, 23.013], [9.82, 5.183, 18.866], [8.088, 10.881, 16.874], [10.612, 7.533, 20.238], [2.96, 4.029, 20.354], [4.811, 3.077, 19.548], [8.045, 5.573, 23.003], [1.042, 7.007, 24.531], [8.08, 10.591, 20.893], [4.544, 1.764, 24.53], [6.29, 4.163, 22.516], [6.29, 9.41, 22.53], [2.686, 5.231, 18.776], [8.012, 5.381, 20.899], [1.044, 1.763, 24.532], [1.046, 4.202, 24.471], [8.609, 2.45, 15.028], [2.793, 8.154, 24.109], [2.426, 2.196, 19.975], [8.049, 7.007, 24.534], [9.793, 1.43, 22.722], [6.295, 1.436, 22.72], [1.062, 4.984, 20.801], [10.268, 0.26, 14.15], [7.778, 2.898, 20.261], [6.496, 11.012, 18.876], [9.794, 6.685, 22.716], [9.791, 9.407, 22.528], [4.543, 7.008, 24.529], [6.32, 4.293, 20.295], [8.042, 10.821, 23.015], [6.293, 2.911, 24.1], [7.976, 8.28, 19.705], [4.21, 1.277, 18.702], [10.178, 2.248, 19.921], [7.355, 8.038, 16.731], [2.794, 2.912, 24.099], [4.52, 10.711, 20.677], [2.792, 6.687, 22.715], [1.074, 10.311, 20.854], [2.544, 7.599, 19.57], [8.464, 1.478, 18.807], [8.043, 1.762, 24.535], [9.795, 8.153, 24.109], [1.043, 9.448, 24.485], [6.295, 8.156, 24.111], [5.599, 8.678, 18.525], [8.038, 9.447, 24.487], [2.705, 10.375, 18.742], [3.83, 7.319, 17.214], [6.533, 9.924, 15.172], [1.007, 6.361, 19.102], [4.468, 10.469, 14.593], [4.598, 8.299, 14.528], [2.655, 2.143, 17.48], [7.505, 6.311, 13.297], [1.81, 7.743, 15.117], [6.221, 5.74, 18.835], [8.256, 8.888, 13.578], [6.522, 9.826, 17.139], [4.716, 8.125, 20.71], [4.527, 5.358, 20.85], [8.119, 6.577, 18.172], [9.934, 10.38, 18.804], [0.498, 4.166, 16.314], [6.705, 7.613, 14.691], [3.452, 7.042, 15.459], [9.149, 3.495, 16.449], [4.21, 3.272, 15.087], [4.873, 10.885, 16.892], [10.163, 2.042, 17.444], [6.236, 4.002, 13.534], [0.394, 6.178, 15.604]]}, "notes_on_the_results": {"known_limit": "Where our DFT code holds a lanthanide's 4f shell in the core, it uses pslibrary's PAW files with an added f projector. That projector was set by agreement with VASP, so a repeat in VASP isn't wholly independent. "}, "run_times": ["melt and quench of 2 cells with the learned potential PET-MAD, 64 runs (168 atoms): 2,195 to 6,364 s each on 4 vCPUs (AMD EPYC, Intel Xeon).", "r²SCAN relaxation in our DFT code, 128 runs (168 atoms): 156 to 834 s each on 16 vCPUs (AMD EPYC, Intel Xeon).", "HSE06 single point in our DFT code, 4 runs (168 atoms): 662 to 961 s each on 16 vCPUs (AMD EPYC)."]}